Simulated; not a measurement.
{"formula": "K2YPuS4", "space_group": "P2/m", "property": "band gap", "method": {"name": "HSE06, without phonons or spin–orbit coupling", "program": "dft", "known_error": "We have no test on such magnets, and in our tests on four magnetic dioxides of actinides HSE06 missed the measured gap by 0.3 eV on average."}, "notes": ["Spin–orbit coupling, which is left out, splits a partly filled f shell, and may change this gap markedly.", "Coordinates of k are in the reciprocal axes of the conventional cell.", "The remaining notes are on the crystal's structure and ground state.", "A partly filled 5f shell has several states in r²SCAN, and a calculation can end in one that is up to 0.1 eV per atom above the lowest, with another gap and another ranking of the magnetic orders.", "r²SCAN puts the filled 5f levels of plutonium too high and the empty ones too low, so the real gap may be much wider than r²SCAN's.", "r²SCAN+rVV10 can choose the wrong magnetic order, or give one to a crystal that really has none."], "caution": "The crystal's structure or ground state is in some doubt; see the notes after the results.", "structure": {"cell": {"a": 7.053, "b": 4.094, "c": 7.621, "beta": 108}, "sites": [["K", "1a", 0, 0, 0], ["K", "1e", 0.5, 0.5, 0], ["Y", "1f", 0, 0.5, 0.5], ["Pu", "1g", 0.5, 0, 0.5], ["S", "2m", 0.2306, 0, 0.7047], ["S", "2n", 0.2602, 0.5, 0.2942]], "relaxed_in": "r²SCAN+rVV10", "starting_structure": "a calculated one from the Alexandria database"}, "values": {"band_gap_eV": 2.06, "gap_type": "direct", "valence_top_at": "Γ", "conduction_bottom_at": "Γ", "least_direct_gap_eV": 2.06, "band_gap_with_spin_orbit_eV": null}, "ground_state": {"method": "r²SCAN+rVV10", "program": "dft", "energy_above_hull_meV_per_atom": 2, "band_gap_eV": 0.68, "band_gap_with_spin_orbit_eV": 0.62, "magnetic_order": "ferromagnetic", "kind_of_order_is_decided_in_this_method": false}, "notes_on_the_results": {"notes": ["Both edges belong to the majority spin.", "The conduction bands are as low at the zone-boundary point k = (0.5, 0.5, −0.5), to within 0.01 eV.", "HSE06 with spin–orbit coupling isn't set up here for magnets. The change that the coupling makes in r²SCAN+rVV10 would leave a gap of 1.99 eV, but what it does to this partly filled shell there needn't hold in HSE06.", "The remaining notes are on the crystal's structure and ground state.", "The ground state's moments on plutonium are the spins alone, without the orbital moments that spin–orbit coupling brings. The real moments on plutonium, and their order, may be quite different, or they may vanish.", "The magnetic order is undecided, since the lowest states are too close to rank with confidence."]}, "run_times": {"this_property": ["HSE06 single point with band energies, 2 runs (8 atoms, 45 k-points, bands at 9 k-points, spin-polarised): 3.1 to 3.3 min each on 16 vCPUs (Intel Xeon).", "PBEsol+U single point, 2 runs (8 atoms, 12 k-points, spin-polarised): 3 to 5 s each on 4 vCPUs (AMD EPYC).", "PBEsol+U search for the lowest filling of the orbitals (8 atoms, 12 k-points, spin-polarised, light settings): 24 s on 4 vCPUs (Intel Xeon).", "Together these used 1.7 vCPU-hours."]}}